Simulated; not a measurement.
{"formula": "Sc8RhGa2", "space_group": "C2/m", "property": "electric field gradients and quadrupole couplings", "method": {"name": "r²SCAN", "program": "dft", "known_error": "In our tests on 74 crystals, none a known magnet or with a U, 83 quadrupole couplings lay typically 10% from the measured ones, but small ones can be far off, and in four salts with nearly degenerate d orbitals Fe's Mössbauer splittings were mostly 1.6 to 3 times too large."}, "notes": ["The gradients are for atoms at rest. Vzz is the tensor's principal value of largest size. A coupling is the size of eQVzz/h, for the isotope's tabulated quadrupole moment Q (Stone, IAEA, INDC(NDS)-0833, 2021). A site's number counts its element's sites in the structure's order.", "The gradients are those of the magnetic state, whose order, uneven filling of the orbitals or slight distortion can give a site a gradient or an asymmetry that the structure's symmetry forbids. Where it makes a site's atoms differ, the largest is given. An NQR line leaves out the hyperfine field of that order, which would split it.", "The remaining notes are on the crystal's structure and ground state.", "r²SCAN can give a metal moments that are too large, or that the real one lacks, and can choose the wrong order."], "caution": "Some of these results are doubtful; see the notes after them.", "structure": {"cell": {"a": 16.1, "b": 4.732, "c": 6.692, "beta": 114.56}, "sites": [["Sc", "4i", 0.0941, 0, 0.4333], ["Sc", "4i", 0.1619, 0, 0.9478], ["Sc", "4i", 0.3039, 0, 0.7133], ["Sc", "4i", 0.4808, 0, 0.2109], ["Rh", "2a", 0, 0, 0], ["Ga", "4i", 0.3271, 0, 0.3235]], "relaxed_in": "r²SCAN", "starting_structure": "a calculated one from the Alexandria database"}, "values": {"sites": {"Sc1": {"Vzz_1e21_V_per_m2": -1.79, "asymmetry": 0.29, "isotope": "45Sc", "quadrupole_coupling_size_MHz": 9.53, "highest_NQR_line_MHz": 2.02}, "Sc2": {"Vzz_1e21_V_per_m2": -2.24, "asymmetry": 0.12, "isotope": "45Sc", "quadrupole_coupling_size_MHz": 11.9, "highest_NQR_line_MHz": 2.55}, "Sc3": {"Vzz_1e21_V_per_m2": -2.38, "asymmetry": 0.23, "isotope": "45Sc", "quadrupole_coupling_size_MHz": 12.6, "highest_NQR_line_MHz": 2.69}, "Sc4": {"Vzz_1e21_V_per_m2": 2.19, "asymmetry": 0.51, "isotope": "45Sc", "quadrupole_coupling_size_MHz": 11.7, "highest_NQR_line_MHz": 2.43}, "Rh": {"Vzz_1e21_V_per_m2": 7.95, "asymmetry": 0.71}, "Ga": {"Vzz_1e21_V_per_m2": -2.98, "asymmetry": 0.85, "Vzz_axis": "along b", "isotope": "69Ga", "quadrupole_coupling_size_MHz": 12.3, "highest_NQR_line_MHz": 6.85}}}, "ground_state": {"method": "r²SCAN", "program": "dft", "energy_above_hull_meV_per_atom": 68, "magnetic_order": "antiferromagnetic"}, "notes_on_the_results": {"notes": ["By Löwdin's projections, Ga's p orbital along the axis of Vzz holds 1.06 electrons, and the two across it 1.01 each on average. These counts move charge from anions to cations, so they compare only between sites with like neighbours, and to about 0.03 electron. In our tests an imbalance of under 0.2 electron followed the gradient poorly.", "At Sc1, Sc2, Sc3, Sc4 and Rh, a coarser mesh of k-points may change the gradient by up to a quarter, or by 0.04 × 10²¹ V/m² where it is small.", "Where the asymmetry is near 1, Vzz's sign and axis say little."]}, "run_times": {"this_property": ["r²SCAN single point with electric field gradients, 2 runs (22 atoms, spin-polarised): 77 s (192 k-points) and 2.3 min (420 k-points) on 16 vCPUs (AMD EPYC).", "r²SCAN single point (22 atoms, 192 k-points, spin-polarised): 2.0 min on 16 vCPUs (AMD EPYC).", "Together these used 90 vCPU-minutes."]}}